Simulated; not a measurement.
{"formula": "CsC4O3N2H4I", "space_group": "P-1", "property": "relaxed structure and formation energy", "method": {"name": "r²SCAN", "program": "dft", "known_error": "On compounds other than oxides and halides in our tests, it missed measured formation enthalpies by 0.06 eV per atom and volumes by 1.6% on average. Its competing phases and elements may have used one too. Put on one zero, their energies agreed within 0.13 meV per atom in nine of ten, but about one magnetic run in fifty ended in another state."}, "notes": ["The values with spin–orbit coupling rest on a further run, with no atom moved. All the others leave it out.", "The hull is built from a list of measured and predicted phases of these elements, in the same method. Most of those were relaxed by a learned potential and then loosely by DFT, which in a few left the potential's cell as it was.", "The formation energy leaves out zero-point energy, which matters with so much hydrogen, and in our tests those of compounds rich in N–H bonds lay 0.06 to 0.19 eV per atom below their measured enthalpies.", "An organic compound can lie far above the hull and still keep, since its bonds change only over high barriers.", "A label such as C1 counts that element's sites, in the structure's order.", "Our list of phases has no other structure of this formula, so none was compared.", "The gap in r²SCAN is typically 20 to 30% too narrow, by our tests.", "With spin–orbit coupling a gap in r²SCAN is usually too narrow, so it needn't be nearer the real one than the gap without."], "values": {"formation_energy_eV_per_atom": -0.743, "energy_above_hull_meV_per_atom": 79, "cohesive_energy_eV_per_atom": 4.73, "band_gap_eV": 3.06, "gap_is_direct": false, "least_direct_gap_eV": 3.08, "density_g_per_cm3": 2.71, "volume_Å3_per_atom": 15.82, "magnetic_order": "none", "formation_energy_with_spin_orbit_eV_per_atom": -0.741, "band_gap_with_spin_orbit_eV": 2.85, "least_direct_gap_with_spin_orbit_eV": 2.85, "dimensions_of_bonding": 3, "is_polar": false, "nearest_neighbours_Å": {"N–H": 1.03, "C–H": 1.09, "C–O": 1.22, "H–I": 2.56, "Cs–O": 3.13}, "neighbours": {"Cs": "5 O at 3.13 to 3.35 Å and 3 I (1 at 3.92, 1 at 3.98 and 1 at 4.04 Å)", "C1 and C4": "1 O at 1.22 to 1.23 Å, 1 N at 1.36 to 1.37 Å and 1 C at 1.49 to 1.50 Å", "C2": "2 H at 1.09 and 1.10 Å (107° apart) and 2 C at 1.49 and 1.50 Å (C–C–C 116°)", "C3": "1 O at 1.22 Å and 2 N at 1.38 Å", "O1 and O2": "1 C at 1.22 Å and 2 Cs at 3.13 to 3.35 Å", "O3": "1 C at 1.23 Å and 1 Cs at 3.15 Å", "N1 and N2": "1 H at 1.03 Å and 2 C at 1.36 to 1.38 Å (C–N–C 126°)", "H1 and H4": "1 C at 1.09 to 1.10 Å", "H2": "1 N at 1.03 Å, facing 1 I at 2.56 Å (N–H···I 179°)", "H3": "1 N at 1.03 Å, facing 1 O at 1.81 Å (N–H···O 175°)", "I": "1 H at 2.56 Å (bonded to another atom) and 3 Cs (1 at 3.92, 1 at 3.98 and 1 at 4.04 Å)"}, "shortest_distances_of_other_pairs_Å": {"Cs–C": 3.95, "Cs–N": 4.08}, "lowest_mixture_of_other_formulas": [{"formula": "C3H3O3N3", "space_group": "C2/c", "share_of_atoms": 0.4, "formation_energy_eV_per_atom": -0.682, "structure_is_from": "the Materials Project"}, {"formula": "NH4HCO3", "space_group": "Pccn", "share_of_atoms": 0.333, "formation_energy_eV_per_atom": -0.936, "structure_is_from": "the Materials Project"}, {"formula": "CsI", "space_group": "Pm-3m", "share_of_atoms": 0.133, "formation_energy_eV_per_atom": -1.78, "structure_is_from": "the Materials Project"}, {"formula": "C", "share_of_atoms": 0.133}], "energy_above_that_mixture_meV_per_atom": 79}, "measured": ["Measured at an unlisted temperature: a = 7.302 Å, b = 7.510 Å, c = 9.400 Å, α = 110.80°, β = 101.33° and γ = 94.47° (Braga et al., Chemical communications (Cambridge, England), 2010; COD 7112882). The relaxed volume is 1.8% larger. In the measured cell, the relaxed fractional coordinates put every atom but H within 0.09 Å of its measured place, and every H within 0.27 Å. A measured place of H is often rough, above all where it was found with X-rays, which hardly see H and put it too near the atom that it is bonded to.", "Measured: volume 15.54 Å³/atom (293 K, diffraction)."], "structure": {"cell": {"a": 7.363, "b": 7.589, "c": 9.414, "alpha": 110.54, "beta": 101.26, "gamma": 95.92}, "sites": [["Cs", "2i", 0.1745, 0.4053, 0.289], ["C", "2i", 0.2413, 0.9198, 0.6582], ["C", "2i", 0.33, 1.0003, 0.8307], ["C", "2i", 0.359, 0.2279, 0.6487], ["C", "2i", 0.3866, 0.2132, 0.9063], ["O", "2i", 0.1521, 0.7568, 0.5882], ["O", "2i", 0.393, 0.3219, 0.5721], ["O", "2i", 0.4291, 0.2981, 0.0491], ["N", "2i", 0.2764, 0.037, 0.5801], ["N", "2i", 0.3973, 0.3097, 0.8097], ["H", "2i", 0.2411, 0.9489, 0.8935], ["H", "2i", 0.233, 0.9807, 0.4596], ["H", "2i", 0.4538, 0.454, 0.8598], ["H", "2i", 0.4603, 0.9427, 0.8461], ["I", "2i", 0.1328, 0.8417, 0.1605]], "relaxed_in": "r²SCAN", "before_relaxation": {"source": "a measured one from the Crystallography Open Database", "space_group": "P-1", "cell": {"a": 7.302, "b": 7.51, "c": 9.4, "alpha": 110.8, "beta": 101.33, "gamma": 94.47}, "sites": [["Cs", "2i", 0.1691, 0.404, 0.2842], ["C", "2i", 0.2386, 0.9194, 0.6549], ["C", "2i", 0.3231, 0.9992, 0.8259], ["C", "2i", 0.3494, 0.2312, 0.646], ["C", "2i", 0.3786, 0.2117, 0.9028], ["O", "2i", 0.1525, 0.7557, 0.5839], ["O", "2i", 0.3836, 0.3247, 0.5706], ["O", "2i", 0.4229, 0.2956, 0.0455], ["N", "2i", 0.2714, 0.0382, 0.5771], ["N", "2i", 0.3852, 0.3112, 0.8069], ["H", "2i", 0.2332, 0.9594, 0.8766], ["H", "2i", 0.255, 0.995, 0.485], ["H", "2i", 0.428, 0.423, 0.85], ["H", "2i", 0.4345, 0.9409, 0.8451], ["I", "2i", 0.1416, 0.8387, 0.156]]}}, "notes_on_the_results": {"notes": ["DFT reaches this structure both by itself and after a learned potential has taken the relaxation's first steps. No distortion of lower symmetry was looked for, except any that an order of spins or orbitals brings, so the crystal may be unstable against one.", "The formation energy is relative to bcc Cs, graphite, O₂ molecules, N₂ molecules, H₂ molecules and solid I₂.", "No moments survive from a start with parallel spins.", "The band gap is indirect, from the zone-boundary point k = (0.5, 0, −0.5) to the zone-boundary point k = (0, 0, 0.5). The least direct gap lies at the zone-boundary point k = (0.5, 0, −0.5). Here k is in the reciprocal axes of the conventional cell."]}, "run_times": {"relaxation_and_ground_state": ["The learned potential PET-MAD, first guess at the structure, which DFT may not use (30 atoms): 29 s on 4 vCPUs (AMD EPYC).", "r²SCAN single point, 3 runs (30 atoms): from 11 s (30 k-points, spin-polarised) to 15 s (100 k-points) on 16 vCPUs (AMD EPYC), summing to 38 s.", "r²SCAN single point (30 atoms, 18 k-points): 15 s on 4 vCPUs (AMD EPYC).", "r²SCAN relaxation, 2 runs (30 atoms): 18 s (3×3×3 k-mesh, 8 steps) and 21 s (18 k-points, 9 steps) on 16 vCPUs (AMD EPYC).", "r²SCAN single point with band energies, 3 runs (30 atoms, 3×3×3 k-mesh): from 13 s (bands at 45 k-points) to 18 s (bands at 107 k-points) on 16 vCPUs (AMD EPYC), summing to 46 s.", "r²SCAN+SOC single point with band energies, 2 runs (30 atoms, 18 k-points): 25 s (bands at 12 k-points) and 36 s (with a search for the band edges over many further k-points) on 16 vCPUs (AMD EPYC).", "Together these used 52 vCPU-minutes."]}}